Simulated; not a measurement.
{"formula": "K2NiZr2F12·6H2O", "space_group": "P2_1/c", "property": "magnetic ground state among collinear orders", "method": {"name": "r²SCAN+U (U = 2.4 eV on Ni)", "program": "dft", "known_error": "On oxides and halides with a U in our tests, it told rightly whether a magnet has a net moment or is an antiferromagnet in 158 of 184, missed measured ordered moments by 0.3 μB on average, and gave an order to 10 of 11 that really have none. Its competing phases and elements may have used any of our builds. Put on one zero, their energies agreed within 0.13 meV per atom in nine of ten, but about one magnetic run in fifty ended in another state."}, "notes": ["The moments are spins alone, and a site's is that within a sphere whose radius is about 0.4 of its atom's shortest bond.", "In our tests on five chlorides and bromides, the gap in r²SCAN with a U was up to 1.5 eV too narrow. We have tested no fluoride, whose gap may be several eV too narrow."], "caution": "Some of these results are doubtful; see the notes after them.", "values": {"magnetic_order": "ferromagnetic", "kind_of_order_is_decided_in_this_method": false, "net_moment_μB_per_formula_unit": 2.0, "magnetisation_T": 0.061, "site_moments_μB": {"Ni": 1.74}, "list_of_orders": [{"order": "spins opposed in all of the Ni–Ni pairs at 6.55 Å and half at 8.14 Å", "energy_meV_per_magnetic_atom": -0.1}, {"order": "spins opposed in all of the Ni–Ni pairs at 6.55 Å and all at 8.14 Å", "energy_meV_per_magnetic_atom": -0.1}, {"order": "spins opposed in all of the Ni–Ni pairs at 6.55 Å and none at 8.14 Å", "energy_meV_per_magnetic_atom": -0.1}, {"order": "spins opposed in none of the Ni–Ni pairs at 6.55 Å and all at 8.14 Å", "energy_meV_per_magnetic_atom": 0.0}, {"order": "parallel spins", "energy_meV_per_magnetic_atom": 0}]}, "structure": {"cell": {"a": 6.549, "b": 9.956, "c": 12.871, "beta": 113.65}, "sites": [["K", "4e", 0.3805, 0.2202, 0.4154], ["Ni", "2a", 0, 0, 0], ["Zr", "4e", 0.1879, 0.0147, 0.6479], ["O", "4e", 0.0841, 0.6172, 0.644], ["O", "4e", 0.1827, 0.6262, 0.4402], ["O", "4e", 0.2829, 0.1152, 0.0717], ["H", "4e", 0.0818, 0.6938, 0.3907], ["H", "4e", 0.1147, 0.5695, 0.7148], ["H", "4e", 0.1916, 0.6906, 0.66], ["H", "4e", 0.2375, 0.5734, 0.3926], ["H", "4e", 0.2672, 0.1814, 0.1242], ["H", "4e", 0.4141, 0.0613, 0.1167], ["F", "4e", 0.0324, 0.6166, 0.0054], ["F", "4e", 0.0782, 0.0328, 0.3176], ["F", "4e", 0.1568, 0.2126, 0.6901], ["F", "4e", 0.3489, 0.665, 0.1936], ["F", "4e", 0.3589, 0.0277, 0.8238], ["F", "4e", 0.4278, 0.0699, 0.6002]], "relaxed_in": "r²SCAN+U (U = 2.4 eV on Ni)", "starting_structure": "a measured one from the Crystallography Open Database"}, "ground_state": {"method": "r²SCAN+U", "program": "dft", "energy_above_hull_meV_per_atom": 0}, "notes_on_the_results": {"notes": ["By their coarse meshes of k-points, the list's energies can be several meV off.", "The lowest orders that were compared lie within 1 meV per magnetic atom of each other, so in this method the crystal would order only below about 10 K, if at all, unless other pairs of spins couple more strongly.", "The magnetic order is undecided, since the lowest states are too close to rank with confidence. One of them has opposed spins and no net moment, and the values are for another.", "This is the lowest state found from seven collinear starts. The list's distances and energies, per Ni, are from rougher runs with fewer k-points, on the structure relaxed from parallel spins. The differences below zero are too small for those runs to tell, and the lowest had no final run. In the rougher runs, an opposed order at −0.1 meV per Ni has a gap in r²SCAN+U that is 0.09 eV wider than parallel spins'. The list leaves out further states, from 0.0 up."]}}